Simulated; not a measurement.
{"formula": "Rb2AgPa2Se6", "space_group": "C2/m", "property": "magnetic ordering temperature, exchange couplings and magnons", "method": {"name": "r²SCAN+rVV10 fit to collinear orders' energies, with a classical Monte Carlo", "program": "The DFT code and UppASD 6.0.2", "known_error": "Our tests had too few crystals with such spins to give its error."}, "notes": ["These values belong to the calculated collinear order, which may well not be the real one, and another order would have others.", "The Curie–Weiss temperature is much rougher than an ordering temperature, and can have the wrong sign where couplings compete.", "With the same couplings, quantum spins S would have mean-field and Curie–Weiss temperatures (S + 1)/S times as large as these classical ones.", "The remaining notes are on the crystal's structure and ground state.", "Few compounds of Pa have been made, so a missing competing phase is likelier than usual.", "A partly filled 5f shell has several states in r²SCAN, and a calculation can end in one that is up to 0.1 eV per atom above the lowest, with another gap and another ranking of the magnetic orders.", "r²SCAN puts the filled 5f levels of protactinium too high and the empty ones too low, so the real gap may be much wider than r²SCAN's.", "The ground state's two gaps alone don't show whether spin–orbit coupling has inverted the bands.", "With spin–orbit coupling a gap in r²SCAN+rVV10 is usually too narrow, unless the bands are inverted, so it needn't be nearer the real one than the gap without.", "r²SCAN+rVV10 can choose the wrong magnetic order, or give one to a crystal that really has none."], "caution": "Some of these results are doubtful; see the notes after them.", "values": {"curie_temperature_K": null}, "structure": {"cell": {"a": 7.16, "b": 12.307, "c": 8.346, "beta": 104.78}, "sites": [["Rb", "4g", 0, 0.1595, 0], ["Ag", "2c", 0, 0, 0.5], ["Pa", "4h", 0, 0.3375, 0.5], ["Se", "4i", 0.2886, 0, 0.2977], ["Se", "8j", 0.2347, 0.1756, 0.6946]], "relaxed_in": "r²SCAN+rVV10", "starting_structure": "a calculated one from the Alexandria database"}, "ground_state": {"method": "r²SCAN+rVV10", "program": "dft", "energy_above_hull_meV_per_atom": 66, "magnetic_order": "ferromagnetic", "kind_of_order_is_decided_in_this_method": false}, "notes_on_the_results": {"notes": ["Those differ slightly, which adds to the error of any difference between the runs, and can by itself fail a check.", "Because of the f moments of Pa, none of the figures below is given as a value.", "The couplings are from the energies of collinear orders, with the relaxed crystal held. 14 runs were made, in cells of up to 22 atoms, of which 2 are left out, for moments that changed their sizes or directions. The k-meshes have 30 to 63 points.", "They are fitted to E = −Σ J e·e over pairs of unit vectors, so a positive J favours parallel spins. There are 5 couplings, out to 8.3 Å, which take in those of longer bonds. Of the couplings, 1 is too small to tell from none, and taken as none. The fit misses the energies by 0.01 meV per spin, where those energies span 52 meV per spin. The spins are Pa 0.5 μB, by the orders' net moments. Spin–orbit coupling is left out, and the functional describes the f moments of Pa badly, so what follows may be far from the truth.", "The chief couplings in meV, each with the first atom's number of such neighbours: Pa–Pa +52.0 (1 at 4.00 Å), +12.6 (2 at 4.18 Å), −6.2 (4 at 7.12 Å), +0.02 (2 at 7.16 Å).", "All of one atom's couplings add up to: Pa +52.6 meV.", "Cooled in UppASD, the model ends in a spiral or canted state, 2.7 meV per spin below this order. That gain is 9.3% of the cooled state's energy. In that state the Pa–Pa pairs at 4.18 Å that are parallel in this order have a mean cosine of +0.33, and the Pa–Pa pairs at 7.12 Å that are parallel in this order have a mean cosine of −0.14.", "In a classical Monte Carlo (UppASD) the cooled state orders at 19 K, against 224 K in mean field. That state isn't the collinear order that was calculated. In one direction its order has next to no stiffness, since its layers or chains are hardly coupled or since couplings cancel, and a lone layer or chain of such spins never quite orders. So the Monte Carlo's figure is only an estimate: the temperature at which the order spreads across the finite sample that was simulated, or across one of its layers. Whether and where the real crystal orders would depend on its anisotropy and on quantum fluctuations, which are left out. The Curie–Weiss temperature is +204 K for these classical spins.", "The remaining notes are on the crystal's structure and ground state.", "The ground state's moments on protactinium are the spins alone, without the orbital moments that spin–orbit coupling brings. The real moments on protactinium, and their order, may be quite different, or they may vanish.", "The magnetic order is undecided, since the lowest states are too close to rank with confidence."]}, "run_times": {"this_property": ["r²SCAN+rVV10 single point, 12 runs (spin-polarised): from 9 s (11 atoms, 63 k-points) to 27 s (22 atoms, 36 k-points) on 16 vCPUs (AMD EPYC), summing to 3.4 min.", "r²SCAN+rVV10 single point, 2 runs (spin-polarised): 54 s (11 atoms, 63 k-points) and 62 s (22 atoms, 32 k-points) on 16 vCPUs (AMD EPYC).", "UppASD, classical Heisenberg Monte Carlo temperature scan with the model's ground state (2 spins and 9 couplings per cell, supercells of some thousands of spins): 43 s on 16 vCPUs (AMD EPYC).", "Together these used 97 vCPU-minutes."]}}